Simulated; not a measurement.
{"formula": "HgZnS2", "space_group": "Pmn2_1", "property": "piezoelectric response", "method": {"name": "r²SCAN, from the Berry phases and stresses of strained cells, the Born charges and the vibrations at Γ, at 0 K", "program": "dft", "known_error": "In our tests of r²SCAN on three crystals like wurtzite, d₃₃ was 2 to 20% from the measured one, and a soft crystal's coefficients, or those whose electrons' and atoms' parts largely cancel, can be much further off."}, "notes": ["The coefficients are the independent ones of one domain, in Voigt's notation, with x along a and y in the plane of a and b. e is for a held strain, and d for a free crystal. Both change sign in the inverted crystal.", "The values leave out spin–orbit coupling."], "caution": "The crystal's structure or ground state is in some doubt; see the notes after the results.", "values": {"largest_longitudinal_e_C_per_m2": 0.47, "largest_longitudinal_d_pC_per_N": 7.0, "largest_shear_d_pC_per_N": 15.8, "size_of_hydrostatic_d_pC_per_N": 0.4, "largest_longitudinal_g_mV_m_per_N": 55.1, "largest_thickness_coupling_k2_percent": 1.6, "largest_shear_thickness_coupling_k2_percent": 3.5, "largest_clamped_film_e31f_C_per_m2": 0.51, "largest_harvesting_figure_GPa": 2.0, "e_C_per_m2": {"e15": 0.29, "e24": 0.26, "e31": 0.3, "e32": 0.24, "e33": -0.47}, "d_pC_per_N": {"d15": 15.8, "d24": 13.3, "d31": 4.7, "d32": 2.6, "d33": -7.0}, "elastic_constants_GPa": {"C11": 94.7, "C12": 57.1, "C13": 42.2, "C22": 107, "C23": 44.7, "C33": 113, "C44": 19.7, "C55": 18.3, "C66": 23.2}}, "structure": {"cell": {"a": 3.957, "b": 7.012, "c": 6.495}, "sites": [["Hg", "2a", 0, 0.1002, 0], ["Zn", "2a", 0, 0.4212, 0.4962], ["S", "2a", 0, 0.1066, 0.6062], ["S", "2a", 0, 0.4409, 0.1331]], "relaxed_in": "r²SCAN", "starting_structure": "a calculated one from the Alexandria database"}, "ground_state": {"method": "r²SCAN", "program": "dft", "energy_above_hull_meV_per_atom": 39, "magnetic_order": "none"}, "notes_on_the_results": {"notes": ["The longitudinal e is largest in size along c, at −0.47 C/m². Of that, +0.88 comes from the electrons with the atoms held, and −1.35 from the atoms' shifts, to which the vibration at 208 cm⁻¹ (81% S and 13% Zn, by kinetic energy) gives −0.97.", "A plate's most nearly longitudinal thickness vibration has a coupling k² of up to 1.6%, with the plate's normal along c. Along it, the static permittivity with the cell held is 13.7, and the stiffness against stretching is 113 GPa. A shear thickness vibration's k² is up to 3.5%, with the normal along (x, y, z) = (0.51, 0.00, 0.86). Its motion is along (x, y, z) = (0.92, 0.00, −0.39), with an e of 0.34 C/m² in size and a stiffness at zero field of 26.7 GPa. The static permittivity along that normal is 14.0.", "In a film that its substrate holds in the plane, the transverse coefficient e₃₁,f, which is the charge on its faces for a stretch in the plane, is up to 0.51 C/m² in size, with the film's normal along (x, y, z) = (0.90, 0.00, 0.43). With that normal, e₃₁,f is −0.51 C/m² for a stretch along (x, y, z) = (−0.43, 0.00, 0.90), against −0.06 for one across that. Of the −0.51, +0.77 comes from the electrons with the atoms held, and −1.28 from the atoms' shifts. The harvesting figure e₃₁,f²/ε is up to 2.0 GPa, with the normal along (x, y, z) = (0.90, 0.00, 0.43), where the film's relative permittivity is 14.8.", "In size, the largest longitudinal d is 7.0 pC/N, along c. The largest voltage coefficient g of a plate with electrodes on its faces, which is d over the free crystal's permittivity, both along its normal, is 55.1 mV m/N, along c. The largest shear coefficient of any cut is 15.8 pC/N in size, with the field along a, and the shear in a plane that contains the field. The hydrostatic coefficient, which is the polarisation that an equal pressure on all sides gives, is 0.4 pC/N in size. For a field along the polar axis, in whichever sense gives the larger result, the least of the three principal strain coefficients is −4.7 pC/N.", "The remaining notes are on the crystal's structure and ground state.", "Another structure of this formula, one built by analogy in space group P-4m2, lies 5 meV per atom below the crystal.", "Without spin–orbit coupling, a narrow gap in r²SCAN of a compound of Sb, Te, Hg or Tl can be too wide as well as too narrow."]}, "run_times": {"this_property": ["r²SCAN DFPT Γ-point phonons, permittivity and Born charges with their ground state (8 atoms, 128 k-points, further k-points of its own for the field's response): 47 s on 16 vCPUs (Intel Xeon).", "r²SCAN single point with Berry-phase polarisation (8 atoms, 588 k-points): 36 s on 4 vCPUs (Intel Xeon).", "r²SCAN single point with Berry-phase polarisation, 6 runs (8 atoms, 588 k-points): 16 to 22 s each on 16 vCPUs (Intel Xeon), summing to 2.0 min.", "Together these used 47 vCPU-minutes."]}}